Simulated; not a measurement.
{"compound": "Fe(C11H18NS)(C5H5)", "formula": "C16H23FeNS", "g_per_mol": 317.3, "ligands_with_charges_guessed_from_their_bond_lengths": {"C11H18NS": "bound by 5 C", "C5H5": "c1cc[cH-]c1, bound by 5 C"}, "crystal": "The start is a measured structure (at 298 K, Corona-Sánchez et al., 2013, doi:10.1039/c3dt50451d; COD 7022979). Some of its sites were disordered, and only one of each was kept. As it's used here, it's in P2_1/c and is made of molecules, with 4 C16H23FeNS in a primitive cell.", "method": "Plane-wave PAW DFT in VASP 6.6.1, at 520 eV, without spin–orbit coupling. rev-vdW-DF2 relaxed the crystal, with its cell and in its starting symmetry unless a mode at Γ proved clearly unstable, and the free molecule. r²SCAN-D4, r²SCAN+rVV10 and, in all but the dearest crystals, PBE0-D4 are single points on those structures. The compound is taken to stay this crystal and to evaporate whole: melting, other crystal forms, the loss of a ligand and decomposition weren't calculated, so a value doesn't show that it can be sublimed. Each molecule is in a cube that keeps it over 9 Å from its images, with a dipole correction. The crystal's k-mesh is 2×2×1 for its energies, in a primitive cell of 7.7×11.9×16.4 Å, and repeats over at least 10.5 Å for its relaxation. PBE0's exact exchange is cut off at 7 Å in both phases. No larger or smaller molecule was tried in the vapour. Its vibrations weren't calculated, so it has no vapour pressure, and the crystal's stability is untested.", "known_errors": ["In a check against measurements, rev-vdW-DF2 met our marks for enthalpies and temperatures, but missed our mark for changes between like compounds. They're mostly halides, carbonyls, cyclopentadienyls and β-diketonates, with no amide or alkoxide. Some vibrations, single points and gases' shapes were redone after its first scores.", "On 69 measured crystals the enthalpy's mean error was 13% in rev-vdW-DF2, 13% in r²SCAN-D4, 19% in r²SCAN+rVV10 and 11% in PBE0-D4, with biases of +8%, +3%, +17% and +3%. Part of that is the measurements', as two of one compound differ by 13% on average, in the 39 that have several. In rev-vdW-DF2 the change between 92 like pairs was off by 14 kJ/mol (81% of its mean size), with the right sign in 40 of the 53 changes of 10 kJ/mol or more.", "On 29, the kelvins at which a measured pressure is reached were off by 8%, 12%, 8% and 12%, in that order of methods, and the pressures by a mean 1.0, 1.6, 1.0 and 1.7 powers of ten. For the 16 metal-organics, hypothetical packings included, log10 of the calculated pressure over the measured one averaged +1.2, +1.9, +0.1 and +2.4, and 9 M(acac)3's entropies of sublimation were 12 to 20% too high, which r²SCAN+rVV10's high enthalpies offset.", "Hypothetical packings were off by 24% in 25 enthalpies and 15% in 6 temperatures, in rev-vdW-DF2. The worst temperature, ZrBr4's, was off by -44%.", "A second DFT program, our DFT code, repeated 44 early crystals' static energies on the same structures. It differed by a mean 1.5% in r²SCAN+rVV10, but was always lower in rev-vdW-DF2: by 4 to 7% for compounds with carbon, and by up to 18% for halides.", "In small crystals, 680 eV (six tested) or finer grids (five) moved the static energies by 0.6% at most. Another 3 Å on the least vacuum and the mesh's least repeat (eleven) moved them by up to 0.3%, or 2% in SbI3. A larger cell for the vibrations moved six crystals' entropies by up to 1.6%, and their lowest optical modes by up to 7%, but in 39 whose first cell had forces of over 0.04 eV/Å it moved the entropy by up to 6%, and in 17 of those a low mode by 10 to 58%. ", "For a random 30 early molecules of over 35 atoms, a longer search of the gas's shapes, from another seed, gained at most 0.6 kJ/mol (0.3% of the static energy). "], "spin": {"net_unpaired_electrons": "0", "about": "No other spin of the crystal's own molecule was calculated."}, "sublimation": [{"change": "Fe(C11H18NS)(C5H5), crystal → Fe(C11H18NS)(C5H5), gas", "static_energy_kJ_per_mol": {"rev-vdW-DF2": 120.0, "r²SCAN-D4": 107.3, "r²SCAN+rVV10": 125.5, "PBE0-D4": 103.4, "range": "22.1 kJ/mol, 19% of their mean size"}, "enthalpy_at_298_K_kJ_per_mol_guessed_as_2RT_less": {"rev-vdW-DF2": 115.0, "r²SCAN-D4": 102.4, "r²SCAN+rVV10": 120.6, "PBE0-D4": 98.4, "range": "22.2 kJ/mol, 20% of their mean size"}}], "parts_of_the_first_static_energy_kJ_per_mol": {"parting_the_rigid_molecules_in_rev-vdW-DF2": 124.3, "their_relaxing_in_the_gas_in_rev-vdW-DF2": -4.3, "the_D4_term_of_r²SCAN-D4": 72.5, "the_D4_term_of_PBE0-D4": 117.3}, "in_rev-vdW-DF2": {"mean_bonds_Å": {"measured": {"Fe–C": 2.036}, "relaxed_crystal": {"Fe–C": 2.038}, "gas": {"Fe–C": 2.032}}, "crystal": {"density_g_per_cm3": 1.409, "short_contacts_between_molecules_Å": {"C···H": 2.65, "H···H": 2.12, "S···H": 2.89}, "space_group": "P2_1/c", "hall_symbol": "-P 2ybc", "cell_Å_and_degrees": [16.378, 7.698, 11.945, 90.0, 96.863, 90.0], "fractional_sites": "Fe 0.8689 0.1650 0.1122; S 0.7727 0.9546 0.8896; N 0.5964 0.1483 0.0502; C 0.5734 0.1463 0.1642; C 0.5330 0.2342 0.9736; C 0.6813 0.6600 0.9327; C 0.6479 0.8157 0.7471; C 0.6772 0.2310 0.0463; C 0.6741 0.8350 0.8734; C 0.9113 0.4051 0.1626; C 0.9752 0.2776 0.1828; C 0.8834 0.4050 0.0441; C 0.9871 0.1995 0.0771; C 0.9301 0.2780 0.9913; C 0.8435 0.9790 0.2247; C 0.8480 0.9040 0.1159; C 0.7809 0.1104 0.2131; C 0.7882 0.9896 0.0361; C 0.7462 0.1185 0.0969; H 0.5146 0.0774 0.1652; H 0.5659 0.2807 0.1971; H 0.6206 0.0792 0.2217; H 0.4741 0.1651 0.9739; H 0.5504 0.2324 0.8873; H 0.5238 0.3724 0.9974; H 0.6203 0.5971 0.9274; H 0.7227 0.5736 0.8922; H 0.7048 0.6735 0.0225; H 0.5888 0.7458 0.7327; H 0.6936 0.7397 0.7070; H 0.6402 0.9428 0.7048; H 0.6800 0.3599 0.0889; H 0.6846 0.2534 0.9567; H 0.6306 0.9188 0.9125; H 0.8861 0.4839 0.2261; H 0.0077 0.2420 0.2643; H 0.8343 0.4856 0.0021; H 0.0314 0.0978 0.0648; H 0.9219 0.2449 0.9020; H 0.8822 0.9447 0.3021; H 0.8897 0.8020 0.0947; H 0.7649 0.1970 0.2796"}, "gas": {"Fe(C11H18NS)(C5H5)": {"search": "The learned potential OrbMol-v2 relaxed 48 shaken starts, with any groups turned, and no other isomer tried. DFT relaxed the shape that it has in the crystal's start, and the potential's lowest. They ended within 0.3 kJ/mol. One ring was then turned halfway to its next atom and it was relaxed again, which gained under 0.3 kJ/mol, if anything.", "ligand_atoms_at_bonding_distance": "Fe has 10 C", "dipole_D": 1.78, "structure_Å": "Fe -0.245 0.953 -1.310; S 1.759 -1.083 0.430; N -1.607 -1.440 2.150; C -2.300 -0.455 2.967; C -2.182 -2.765 2.318; C 2.469 -0.136 2.966; C 2.717 -2.607 2.462; C -1.581 -1.064 0.730; C 1.880 -1.348 2.257; C -1.522 1.005 -2.895; C -0.418 1.894 -3.109; C -0.996 -0.317 -2.712; C 0.789 1.122 -3.056; C 0.431 -0.244 -2.812; C -0.222 2.415 0.108; C 0.988 1.652 0.142; C -1.320 1.517 0.321; C 0.642 0.272 0.372; C -0.802 0.188 0.479; H -2.267 -0.763 4.022; H -3.371 -0.338 2.673; H -1.810 0.524 2.875; H -2.143 -3.055 3.379; H -1.604 -3.498 1.735; H -3.246 -2.817 1.986; H 2.503 -0.315 4.054; H 3.494 0.064 2.615; H 1.862 0.765 2.791; H 2.799 -2.830 3.538; H 3.738 -2.473 2.067; H 2.266 -3.478 1.964; H -2.618 -0.944 0.329; H -1.105 -1.895 0.183; H 0.843 -1.520 2.594; H -2.572 1.287 -2.853; H -0.484 2.970 -3.257; H -1.577 -1.214 -2.504; H 1.801 1.509 -3.154; H 1.124 -1.072 -2.680; H -0.300 3.485 -0.076; H 2.000 2.024 -0.005; H -2.375 1.787 0.328"}}}, "run_times": ["r²SCAN single point on a molecule, to choose its spin, in VASP (42 atoms): 96 s on 16 vCPUs (AMD EPYC).", "rev-vdW-DF2 relaxation of a crystal and its cell in VASP (168 atoms): 2,725 s on 16 vCPUs (AMD EPYC).", "single points on a crystal, up to r²SCAN+rVV10, in VASP (168 atoms): 1,041 s on 16 vCPUs (Intel Xeon).", "single points on a crystal, up to PBE0, in VASP (168 atoms): 5,723 s on 16 vCPUs (Intel Xeon).", "rev-vdW-DF2 single point on a molecule in its crystal's shape, in VASP (42 atoms): 139 s on 16 vCPUs (Intel Xeon).", "a search of a molecule's shapes, with the learned potential OrbMol-v2 (42 atoms): 296 s on 8 vCPUs (AMD EPYC).", "rev-vdW-DF2 relaxation of a molecule in VASP, 3 runs (42 atoms): 1,037 to 1,842 s each on 16 vCPUs (AMD EPYC).", "single points on a molecule, up to r²SCAN+rVV10, in VASP (42 atoms): 589 s on 16 vCPUs (AMD EPYC).", "single points on a molecule, up to PBE0, in VASP (42 atoms): 481 s on 16 vCPUs (Intel Xeon)."]}